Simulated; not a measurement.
{"formula": "MnRu3Ga2", "space_group": "Cmmm", "property": "optical response and colour of a metal", "method": {"name": "r²SCAN", "program": "dft", "known_error": "In our tests on 21 metals, its reflectance near 633 nm missed the measured one by 4 percentage points in the median, but by 19 to 28 in copper, TiN and AuAl₂, and in an earlier test by 38 in VN."}, "notes": ["The spectrum is that of independent particles, without local fields or spin–orbit coupling. The free electrons' damping isn't calculated, but taken as 0.1 eV. The transitions between bands are smeared by 0.1 eV, and their lifetimes, which would smooth peaks and dips, are left out.", "A reflectance is a flat surface's at normal incidence, and the colour is that of its mirror reflection in daylight. They and ε are means over polarisations. The film is free-standing and has that mean ε, and the sunlight is AM1.5G. The sphere is far smaller than the wavelength, and a value for a range is a mean over photon energy. The dip is the lowest clear local minimum from 390 to 750 nm, and its place is only rough.", "These are the figures of the magnetic order that is given, and can change much with that order. The plasma energy and colour can be far off if the moments are false.", "The lowest plasmon is taken as the first energy at which ε₁ rises through zero with an ε₂ under 2, or under 5 if that zero is sharp. The strongest peak of energy loss can lie far higher. Over 8 eV ε₁ often grazes zero, so the plasmon can be many eV wide, and another zero could have counted. Its energy hasn't been tested against measurement.", "The remaining notes are on the crystal's structure and ground state.", "r²SCAN can give a metal moments that are too large, or that the real one lacks, and can choose the wrong order."], "caution": "The crystal's structure or ground state is in some doubt; see the notes after the results.", "values": {"unscreened_plasma_energy_of_free_electrons_eV": 4.36, "least_unscreened_plasma_energy_over_polarisations_eV": 3.22, "polarisation_of_plasmon_and_onset": "along c", "lowest_plasmon_eV": 19.8, "interband_onset_eV": null, "reflectance_percent": {"450 nm": 50, "550 nm": 44, "633 nm": 48, "650 nm": 49}, "permittivity_at_633_nm": {"ε1": 1.4, "ε2": 16}, "dip_in_reflectance": {"wavelength_nm": 550, "reflectance_percent": 44}, "interband_ε2": {"0.5 eV": 63, "0.75 eV": 63, "1 eV": 58, "1.25 eV": 28, "1.5 eV": 19, "2 eV": 15, "3 eV": 22, "5 eV": 8.1}, "colour_CIELAB": {"L*": 73, "a*": 5, "b*": -5, "C*": 7}, "sunlight_absorbed_by_an_opaque_piece_percent": 42, "daylight_through_a_10_nm_film_percent": 29, "width_of_hyperbolic_range_eV": 0.0, "absorption_of_a_small_sphere_in_water_um2_per_um3": {"400 to 700 nm": 12, "700 to 1350 nm": 5.7}, "mean_interband_ε2_from_800_to_2500_nm": 47}, "structure": {"cell": {"a": 4.224, "b": 12.635, "c": 3.017}, "sites": [["Mn", "2a", 0, 0, 0], ["Ru", "2c", 0.5, 0, 0.5], ["Ru", "4j", 0, 0.1671, 0.5], ["Ga", "4i", 0, 0.3376, 0]], "relaxed_in": "r²SCAN", "starting_structure": "a calculated one from the Alexandria database"}, "ground_state": {"method": "r²SCAN", "program": "dft", "energy_above_hull_meV_per_atom": 20, "magnetic_order": "ferromagnetic", "kind_of_order_is_decided_in_this_method": false}, "notes_on_the_results": {"notes": ["The free electrons' plasma energy is 4.36 eV (4.2 along a, 3.2 along b and 5.4 along c). The plasmon is given for light polarised along c, where the crystal conducts best. That polarisation's ε₁ first rises through zero at 1.87 eV, but with an ε₂ of 15 that is too damped to count as a plasmon. The lowest zero that is sharp, or has little loss, is the plasmon at 19.80 eV.", "Up to 8 eV, the mean ε₂ of the transitions between bands has a local peak of 22 at 3.0 eV. For light polarised along c, the ε₂ of the transitions between bands is already over 1 at 0.3 eV, the lowest energy that is looked at, so no onset is given. A clear window, in which it stays under 1 just above the plasmon, is looked for only where the plasmon lies under 5 eV.", "At 633 nm, depending on the polarisation, it reflects 48% along a, 49% along b and 47% along c, a contrast of 3 points by the unrounded values.", "Between 0.5 and 5 eV, a small sphere of it in water absorbs with its most prominent peak at 2.08 eV, where its cross-section for each volume is 13 μm² per μm³ and ε is 2.6 + 12i for the polarisation that absorbs most. By 5 eV that cross-section has risen further, to 66. The sphere's plasmon needs ε₁ near −3.5 and a small ε₂.", "From 6.08 eV to 6.99 eV, ε₁ is negative for one polarisation and positive for another, and that is the widest of several such stretches. But to count as hyperbolic it has to be larger in size than ε₂ in both, and no such range is 0.05 eV wide. Within that stretch it comes nearest at 6.18 eV, where ε is −0.39 + 5.7i along a, 0.05 + 6.9i along b and 0.31 + 4.7i along c.", "The remaining notes are on the crystal's structure and ground state.", "The magnetic order is undecided, since the lowest states are too close to rank with confidence."]}, "run_times": {"this_property": ["r²SCAN single point with independent-particle optics (6 atoms, 1,080 k-points, 540-point k-mesh for the optics, 93 bands, k·p interpolation between the k-points, spin-polarised): 2.4 min on 4 vCPUs (AMD EPYC)."]}}